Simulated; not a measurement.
{"material": "amorphous Zr₇₅Al₁₃Ti₁₂ oxide", "family": "amorphous high-κ oxides", "design": {"base": "Zr", "second": "Al", "second_percent": 13, "third": "Ti", "third_percent": 12, "fourth": null, "fourth_percent": 0, "nitrogen": 0}, "nominal_atomic_percent": {"Al": 4.43, "O": 65.93, "Ti": 4.09, "Zr": 25.55}, "method": "One cell of this glass, which learned potentials quenched from the melt and DFT then relaxed. One cell's values scatter about the glass's. Springs kept the hot anions from pairing. So fast a quench leaves more disorder than a real glass has, and the composition may really crystallise or unmix. VASP then calculated the cells in r²SCAN+rVV10 at one k-point, without spin. A cell counts as relaxed if no force is over 0.15 eV/Å. A learned potential proposes how the ions follow a strain or a field, and directions in which it slides are pinned. That can leave one cell's modulus a fifth too high. The moduli are Voigt's averages, an upper bound. Neighbours are counted within 1.32 times the cation's usual distance to its three nearest anions, and their means are over the cations. The mean bond length averages each kind of bond's median. The formation energy is from the elements' crystals and molecules, whose runs had their own cutoff and k-meshes, with no correction. The electrons' responses are plain r²SCAN's. The spectrum is of independent electrons on a finer mesh, with the empty bands raised by HSE06's shift. Tauc's line is fitted where α is 30,000 to 200,000 per cm, and no gap is given where it ends well below the cells' lowest transitions. The index is at 633 nm, from ε∞ in a finite field, with that spectrum's dispersion.", "check_against_measurements": {"summary": "Against measurements on dense films and bulk glasses of oxides and oxynitrides, this method's mean error, and its root-mean-square error in a change, were: density 1% low and 5% (45 cases); Young's modulus 18% low and 21% (29 cases); index 1% high and 3% (34 cases); dielectric constant κ 3% low and 37% (76 cases); Tauc gap 13% low and 23% (31 cases, and 1 with no value). Over amorphous materials of all sorts, they were 1% high and 2% for 50 bond lengths, and 1% high and 13% for 53 coordination numbers. No formation energy or thermal conductivity was compared.", "properties": {"density": {"bar": "met", "least_change_taken_as_resolved": "12%"}, "Young's modulus": {"bar": "missed, with an error in a change of 21% (23% among films), against a bar of 11% and 64% for predicting no change", "least_change_taken_as_resolved": "26%"}, "refractive index": {"bar": "missed, with an error in a change of 4.1% among films, against a bar of 3.5% and 19% for predicting no change", "least_change_taken_as_resolved": "7%"}, "dielectric constant κ": {"bar": "missed, with an error in a change of 37% (45% among films), against a bar of 15% and 90% for predicting no change", "least_change_taken_as_resolved": "57%"}, "Tauc gap": {"bar": "missed, with an error in a change of 23%, against a bar of 9% and 39% for predicting no change", "least_change_taken_as_resolved": "26%"}, "mean bond length": {"bar": "missed, with an error in a change of 2.7% among films, against a bar of 2% and 22% for predicting no change", "least_change_taken_as_resolved": "4%"}, "mean coordination number": {"bar": "missed, with an error in a change of 13% (15% among films), against a bar of 10% and 69% for predicting no change", "least_change_taken_as_resolved": "17%"}}}, "known_limit": "In the comparison with measurements, five of nine films with much La or Zr had a calculated κ of 1.6 to 1.8 times the measured one, though two of LaLuO₃ had a third too little. So a rise in κ that comes from adding either may not be real.", "atoms_in_the_cell": {"Al": 4, "O": 66, "Ti": 4, "Zr": 26}, "density_g_per_cm3": 4.978, "youngs_modulus_gpa": 116.711, "mean_coordination": 6.118, "mean_bond_length_angstrom": 2.074, "formation_energy_ev_per_atom": -3.564, "bulk_modulus_gpa": 108.111, "shear_modulus_gpa": 44.206, "failures": [], "structure_from_the_learned_potential": {"cubic_cell_side_angstrom": 10.746, "positions_angstrom": {"Al": [[4.895, 10.29, 3.87], [3.641, 5.51, 1.016], [9.407, 0.45, 8.589], [1.102, 3.633, 0.579]], "O": [[8.445, 2.187, 6.312], [5.682, 6.942, 8.575], [2.722, 6.613, 10.72], [9.668, 5.71, 8.172], [4.333, 1.207, 4.171], [0.217, 5.012, 10.629], [8.608, 7.886, 9.44], [8.282, 4.747, 1.136], [3.394, 9.336, 3.9], [9.701, 7.408, 5.549], [2.012, 0.188, 9.291], [8.242, 1.303, 1.744], [7.191, 7.841, 6.611], [10.523, 10.179, 1.75], [3.185, 8.279, 8.45], [8.425, 6.826, 3.282], [10.723, 5.109, 2.576], [2.256, 4.578, 1.587], [4.747, 8.559, 0.467], [6.356, 6.151, 4.63], [10.033, 10.517, 10.109], [2.292, 2.461, 10.66], [2.716, 7.262, 2.439], [7.894, 10.369, 7.868], [6.483, 2.296, 0.361], [2.276, 2.986, 3.996], [8.789, 9.931, 4.99], [5.368, 3.465, 5.297], [8.326, 4.169, 9.531], [4.849, 5.585, 2.29], [9.13, 4.517, 4.519], [10.208, 7.402, 0.554], [7.368, 4.508, 6.811], [0.865, 1.652, 5.633], [4.409, 2.721, 1.82], [2.015, 0.578, 2.33], [5.319, 9.857, 8.682], [7.194, 7.219, 0.832], [5.915, 7.989, 3.07], [8.113, 9.363, 2.379], [5.137, 2.641, 9.071], [6.132, 9.797, 5.02], [2.008, 5.747, 8.02], [8.196, 1.681, 9.27], [4.538, 4.966, 7.471], [0.809, 5.527, 4.943], [0.327, 7.666, 3.025], [1.433, 7.923, 6.326], [6.569, 3.714, 3.034], [2.575, 10.455, 6.339], [0.001, 3.954, 6.676], [5.89, 1.288, 7.155], [10.525, 10.344, 7.391], [5.615, 10.514, 2.282], [0.666, 10.141, 4.215], [2.811, 2.493, 7.269], [2.029, 9.422, 0.609], [7.166, 9.806, 10.574], [10.583, 2.369, 0.663], [10.473, 1.966, 8.405], [4.268, 4.609, 10.382], [4.322, 7.616, 5.921], [4.463, 0.725, 10.532], [7.343, 1.439, 4.159], [10.164, 2.06, 3.533], [3.535, 5.375, 4.541]], "Ti": [[10.149, 6.24, 3.884], [4.162, 2.667, 10.73], [3.048, 8.7, 6.682], [6.261, 8.863, 1.34]], "Zr": [[9.087, 9.109, 0.534], [6.257, 1.699, 2.286], [7.485, 3.496, 4.916], [7.524, 8.173, 4.539], [3.605, 9.684, 9.967], [7.287, 0.44, 6.027], [4.643, 2.976, 7.159], [10.635, 9.205, 5.798], [6.051, 6.065, 6.644], [6.932, 8.538, 8.583], [2.278, 0.942, 4.315], [1.022, 6.382, 1.391], [1.714, 9.18, 2.594], [6.993, 5.786, 2.304], [9.323, 0.336, 3.198], [9.097, 3.531, 7.783], [1.024, 0.588, 0.358], [9.142, 5.978, 10.148], [3.662, 6.174, 8.953], [0.457, 5.987, 6.891], [0.31, 3.448, 4.682], [6.238, 0.896, 9.295], [1.389, 1.162, 7.557], [4.172, 7.083, 3.859], [4.153, 3.756, 3.659], [8.532, 2.815, 0.334]]}}, "structure_relaxed_by_dft": {"cubic_cell_side_angstrom": 10.753, "positions_angstrom": {"Al": [[4.904, 10.298, 3.881], [3.651, 5.496, 1.012], [9.413, 0.447, 8.606], [1.106, 3.631, 0.566]], "O": [[8.446, 2.19, 6.316], [5.682, 6.947, 8.576], [2.737, 6.611, 10.734], [9.684, 5.726, 8.177], [4.336, 1.204, 4.183], [0.229, 5.018, 10.639], [8.591, 7.886, 9.463], [8.282, 4.77, 1.119], [3.397, 9.354, 3.893], [9.684, 7.435, 5.523], [2.012, 0.185, 9.298], [8.243, 1.298, 1.745], [7.182, 7.842, 6.607], [10.528, 10.184, 1.756], [3.188, 8.275, 8.459], [8.438, 6.836, 3.262], [10.737, 5.108, 2.58], [2.261, 4.576, 1.585], [4.745, 8.566, 0.475], [6.385, 6.137, 4.619], [10.037, 10.51, 10.119], [2.291, 2.457, 10.667], [2.704, 7.278, 2.442], [7.901, 10.376, 7.885], [6.477, 2.292, 0.36], [2.279, 2.989, 3.999], [8.802, 9.948, 5.002], [5.377, 3.479, 5.287], [8.353, 4.16, 9.53], [4.844, 5.592, 2.294], [9.138, 4.531, 4.53], [10.224, 7.408, 0.542], [7.371, 4.512, 6.813], [0.873, 1.658, 5.639], [4.422, 2.736, 1.828], [2.01, 0.591, 2.327], [5.318, 9.858, 8.695], [7.198, 7.25, 0.852], [5.923, 7.994, 3.081], [8.126, 9.369, 2.397], [5.132, 2.624, 9.077], [6.15, 9.81, 5.016], [2.02, 5.739, 8.035], [8.2, 1.661, 9.303], [4.551, 4.962, 7.476], [0.803, 5.542, 4.947], [0.316, 7.669, 3.012], [1.42, 7.924, 6.354], [6.604, 3.721, 3.021], [2.557, 10.445, 6.342], [0.015, 3.955, 6.682], [5.898, 1.275, 7.16], [10.525, 10.36, 7.398], [5.631, 10.526, 2.294], [0.664, 10.15, 4.216], [2.832, 2.485, 7.263], [2.022, 9.429, 0.612], [7.163, 9.814, 10.589], [10.585, 2.38, 0.661], [10.475, 1.963, 8.405], [4.27, 4.598, 10.383], [4.316, 7.628, 5.912], [4.454, 0.721, 10.549], [7.345, 1.443, 4.163], [10.163, 2.07, 3.549], [3.535, 5.395, 4.544]], "Ti": [[10.152, 6.244, 3.88], [4.171, 2.653, 10.74], [3.045, 8.696, 6.696], [6.26, 8.87, 1.343]], "Zr": [[9.087, 9.105, 0.543], [6.262, 1.705, 2.297], [7.493, 3.504, 4.911], [7.551, 8.178, 4.542], [3.598, 9.687, 9.977], [7.304, 0.443, 6.032], [4.667, 2.968, 7.16], [10.643, 9.22, 5.808], [6.045, 6.067, 6.629], [6.928, 8.545, 8.583], [2.277, 0.935, 4.315], [1.028, 6.388, 1.385], [1.7, 9.19, 2.59], [6.996, 5.789, 2.317], [9.327, 0.34, 3.198], [9.108, 3.548, 7.772], [1.012, 0.591, 0.355], [9.152, 5.981, 10.155], [3.681, 6.167, 8.963], [0.472, 5.986, 6.901], [0.319, 3.456, 4.678], [6.249, 0.889, 9.307], [1.394, 1.168, 7.563], [4.16, 7.102, 3.845], [4.136, 3.767, 3.663], [8.526, 2.82, 0.337]]}}, "run_times": ["melt and quench on the learned potential PET-MAD-S 1.6 (with VASP's single points, to correct its pressure), 6 runs (97 to 102 atoms): 4,423 to 11,556 s each on 4 vCPUs (AMD EPYC, Intel Xeon).", "r²SCAN+rVV10 relaxation in VASP, 6 runs (97 to 102 atoms): 318 to 565 s each on 16 vCPUs (AMD EPYC, Intel Xeon).", "r²SCAN response to a field in VASP, 4 runs (97 to 102 atoms): 1,089 to 2,063 s each on 16 vCPUs (AMD EPYC, Intel Xeon).", "r²SCAN+rVV10 force constants in VASP, 4 runs (97 to 102 atoms): 590 to 852 s each on 16 vCPUs (AMD EPYC, Intel Xeon).", "r²SCAN+rVV10 elastic constants in VASP, 6 runs (97 to 102 atoms): 812 to 1,571 s each on 16 vCPUs (AMD EPYC).", "HSE06 levels in VASP, 4 runs (97 to 102 atoms): 223 to 460 s each on 16 vCPUs (AMD EPYC).", "r²SCAN optical spectrum in VASP, 4 runs (97 to 102 atoms): 610 to 1,001 s each on 16 vCPUs (AMD EPYC, Intel Xeon)."]}